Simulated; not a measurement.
{"formula": "EuSi2", "space_group": "I4_1/amd", "property": "magnetic ordering temperature, exchange couplings and magnons", "method": {"name": "r²SCAN+U (U = 5.4 eV on Eu) linear response, with a classical Monte Carlo", "program": "The DFT code and UppASD 6.0.2"}, "notes": ["These values belong to the calculated collinear order, which may well not be the real one, and another order would have others.", "The spins are turned slightly, with all the electrons free to relax, and the energy is mapped on E = −Σ J e·e over pairs of unit vectors, so a positive J favours parallel spins.", "The model leaves out anisotropy, which can hold a collinear order against a small gain.", "The Curie–Weiss temperature is much rougher than an ordering temperature, and can have the wrong sign where couplings compete.", "A coupling's neighbours are the number of such pairs that an atom of its first site has, on average.", "The remaining notes are on the crystal's structure and ground state.", "r²SCAN puts Eu's filled 4f levels too high, which narrows the gap of a compound of divalent Eu or closes it, and its volume can be 5% too small. It also binds trivalent Eu too weakly, by about 0.6 eV for each Eu atom beyond its usual error, in our test against measurement.", "r²SCAN can choose the wrong magnetic order in a metal."], "caution": "Some of these results are doubtful; see the notes after them.", "structure": {"origin_choice": 2, "cell": {"a": 4.274, "c": 13.635}, "sites": [["Eu", "4a", 0, 0.75, 0.125], ["Si", "8e", 0, 0.25, 0.2906]], "relaxed_in": "r²SCAN", "starting_structure": "a measured one from the Crystallography Open Database"}, "values": {"neel_temperature_K": null, "mean_field_temperature_K": null, "curie_weiss_temperature_K": -61, "model_keeps_the_order": false, "magnon_bandwidth_meV": null, "mean_spins_with_what_they_induce_μB": {"Eu": 7.01}, "chief_couplings": [{"pair": "Eu–Eu", "distance_Å": 4.02, "neighbours": 4, "spins": "25% opposed", "J_meV": -0.46}, {"pair": "Eu–Eu", "distance_Å": 4.27, "neighbours": 4, "spins": "half opposed", "J_meV": -0.76}, {"pair": "Eu–Eu", "distance_Å": 5.87, "neighbours": 8, "spins": "75% opposed", "J_meV": -0.54}, {"pair": "Eu–Eu", "distance_Å": 6.04, "neighbours": 4, "spins": "opposed", "J_meV": -1.12}, {"pair": "Eu–Eu", "distance_Å": 7.46, "neighbours": 8, "spins": "half opposed", "J_meV": 0.08}, {"pair": "Eu–Eu", "distance_Å": 8.43, "neighbours": 8, "spins": "75% opposed", "J_meV": -0.56}, {"pair": "Eu–Eu", "distance_Å": 11.22, "neighbours": 4, "spins": "25% opposed", "J_meV": 0.21}, {"pair": "Eu–Eu", "distance_Å": 11.22, "neighbours": 8, "spins": "25% opposed", "J_meV": 0.03}]}, "measured": ["The measured magnetic order is antiferromagnetic, by magnetic susceptibility, on an epitaxial film, at low temperature (Averyanov et al., Scientific Reports, 2016).", "The measured Néel temperature is 41 ± 2 K, by magnetic susceptibility, on an epitaxial film (Averyanov et al., Scientific Reports, 2016).", "A real order can be non-collinear, or repeat over a longer distance than any of the few arrangements that are calculated."], "ground_state": {"method": "r²SCAN", "program": "dft", "energy_above_hull_meV_per_atom": 0, "magnetic_order": "antiferromagnetic"}, "notes_on_the_results": {"notes": ["Europium's couplings are weak, so they can be sensitive to the PAW data, to the U, and to the orbitals on which that acts, which here are orthogonalised pseudo-atomic ones.", "In this calculation it is a metal.", "All of one atom's couplings add up to: Eu +10.4 meV. In such a sum each counts as positive where it favours this order. The model fades them out between 12 and 24 Å, and each sum is of the faded ones, though the chief couplings are given whole. In the model, parallel spins lie 13 meV per spin above this order, with the structure held.", "Cooled in UppASD, the model ends in a spiral or canted state, 0.10 meV per spin below this order. That gain is 1.8% of the cooled state's energy. In that state the Eu–Eu pairs at 5.87 Å that are opposed in this order have a mean cosine of −0.62, and the Eu–Eu pairs at 8.43 Å that are parallel in this order have a mean cosine of −0.29.", "In a classical Monte Carlo (UppASD) the cooled state orders at 31 K, against 41 K in mean field. Since that state isn't the collinear order that was calculated, neither of its temperatures is given as a value. Couplings from small turns may not hold so far from the calculated order, so they suggest only that turning some spins would lower it.", "The response is on a k-mesh of 400 points, with a smearing of 0.1 eV.", "A metal's distant couplings converge slowly. In our test on 142 metals of up to 16 atoms, by the force theorem, a k-mesh 1.5 times as fine, with the couplings faded out by 36 Å, changed the mean-field temperature by a median 1%. It changed those stiffnesses and magnon speeds that we would give as values by a median 3%, and one in ten by over 14%, and it reversed the order's stability against small turns in 9 of the metals.", "The remaining notes are on the crystal's structure and ground state.", "Learned potentials relaxed some other structures of this formula and put them higher, and DFT didn't calculate them, so one may still be lower."]}, "run_times": {"this_property": ["r²SCAN+U single point (12 atoms, 80 k-points, spin-polarised, light settings): 17 s on 4 vCPUs (AMD EPYC).", "r²SCAN+U single point with exchange couplings (12 atoms, 400 k-points, spin-polarised): 11 min on 16 vCPUs (Intel Xeon).", "UppASD, classical Heisenberg Monte Carlo temperature scan with the model's ground state (4 spins and 1,860 couplings per cell, supercells of some thousands of spins): 16 min on 2 vCPUs (AMD EPYC).", "Together these used 3.5 vCPU-hours."]}}